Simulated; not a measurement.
{"formula": "Tl3La2NpSe6", "space_group": "C2/m", "property": "relaxed structure and formation energy", "method": {"name": "r²SCAN+rVV10", "program": "dft", "known_error": "On compounds of Pa to Cm in our tests, with or without rVV10, it missed over 50 measured formation enthalpies by 0.07 to 0.08 eV per atom and 147 volumes by 2.2% on average."}, "notes": ["A learned potential took the relaxation's first steps, and DFT finished it. No distortion of lower symmetry was looked for, except any that an order of spins or orbitals brings, so the crystal may be unstable against one.", "The values with spin–orbit coupling rest on a further run, with no atom moved and the spins started along c. All the others leave it out. With Pa to Cm we haven't tested the coupling's effect on the formation energy against measurement, and it can differ much between functionals and between programs.", "The hull is built from a list of measured and predicted phases of these elements, in the same method. Most of those were relaxed by a learned potential and then loosely by DFT, which in a few left the potential's cell as it was.", "In our tests the cohesive energies of Th to Cm missed by up to 1 eV per atom.", "Without spin–orbit coupling, which lowers free atoms of Tl, Pb, Bi and Po, the cohesive energy is too high.", "A label such as Tl1 counts that element's sites, in the structure's order.", "Our list of phases has no other structure of this formula, so none was compared.", "A partly filled 5f shell has several states in r²SCAN, and a calculation can end in one that is up to 0.1 eV per atom above the lowest, with another gap and another ranking of the magnetic orders.", "The moments on neptunium are the spins alone, without the orbital moment, which opposes the spin and is usually as large or larger. The real moments on neptunium, and their order, may be quite different, or they may vanish.", "Neptunium has no stable isotope, so this crystal is radioactive.", "With spin–orbit coupling a gap in r²SCAN+rVV10 is usually too narrow, so it needn't be nearer the real one than the gap without.", "r²SCAN+rVV10 can choose the wrong magnetic order, or give one to a crystal that really has none."], "caution": "Some of these results are doubtful; see the notes after them.", "values": {"formation_energy_eV_per_atom": -1.552, "energy_above_hull_meV_per_atom": 0, "cohesive_energy_eV_per_atom": 4.61, "band_gap_eV": 1.64, "gap_is_direct": false, "least_direct_gap_eV": 1.66, "density_g_per_cm3": 7.12, "volume_Å3_per_atom": 31.14, "magnetic_order": "antiferromagnetic", "kind_of_order_is_decided_in_this_method": true, "net_moment_μB_per_formula_unit": 0.0, "formation_energy_with_spin_orbit_eV_per_atom": -1.499, "band_gap_with_spin_orbit_eV": 1.39, "dimensions_of_bonding": 3, "is_polar": false, "nearest_neighbours_Å": {"Np–Se": 2.95, "La–Se": 3.01, "Tl–Se": 3.31}, "neighbours": {"Tl1": "6 Se (4 at 3.31 and 2 at 3.35 Å) [TlSe₆ octahedron, angles 80 to 100°]", "Tl2": "6 Se (4 at 3.31 and 2 at 3.36 Å) [TlSe₆ octahedron, angles 80 to 99°]", "La": "6 Se at 3.01 Å [LaSe₆ octahedron, angles 85 to 94°]", "Np": "6 Se (4 at 2.95 and 2 at 2.96 Å) [NpSe₆ octahedron]", "Se1": "1 Np at 2.96 Å, 2 La at 3.01 Å and 3 Tl (2 at 3.31 and 1 at 3.35 Å)", "Se2": "1 Np at 2.95 Å, 2 La at 3.01 Å and 3 Tl (2 at 3.31 and 1 at 3.36 Å)"}, "lowest_mixture_of_other_formulas": [{"formula": "TlLaSe2", "space_group": "R-3m", "share_of_atoms": 0.667, "formation_energy_eV_per_atom": -1.645, "structure_is_by_analogy": true}, {"formula": "TlNpSe2", "space_group": "R-3m", "share_of_atoms": 0.333, "formation_energy_eV_per_atom": -1.367, "structure_is_from": "OQMD"}], "energy_above_that_mixture_meV_per_atom": 0}, "structure": {"cell": {"a": 7.532, "b": 13.044, "c": 8.011, "beta": 108.26}, "sites": [["Tl", "2a", 0, 0, 0], ["Tl", "4g", 0, 0.3327, 0], ["La", "4h", 0, 0.1666, 0.5], ["Np", "2d", 0, 0.5, 0.5], ["Se", "4i", 0.2443, 0, 0.7145], ["Se", "8j", 0.2345, 0.3364, 0.7126]], "relaxed_in": "r²SCAN+rVV10", "before_relaxation": {"source": "a calculated one from the Alexandria database", "space_group": "C2/m", "cell": {"a": 7.573, "b": 13.113, "c": 8.098, "beta": 108.17}, "sites": [["Tl", "2a", 0, 0, 0], ["Tl", "4g", 0, 0.3327, 0], ["La", "4h", 0, 0.1667, 0.5], ["Np", "2d", 0, 0.5, 0.5], ["Se", "4i", 0.2458, 0, 0.7108], ["Se", "8j", 0.2319, 0.3377, 0.7088]]}}, "notes_on_the_results": {"notes": ["Through its 6 Se, each Tl shares edges with 6 Tl, 4 La and 2 Np, and corners with 4 La and 2 Np. Through its 6 Se, La shares edges with 6 Tl, 3 La and 3 Np, and corners with 6 Tl. Through its 6 Se, Np shares edges with 6 Tl and 6 La, and corners with 6 Tl.", "The formation energy is relative to hcp Tl, double hcp La, α-Np and trigonal Se.", "The spins lie 7.5 Å or more apart and hardly couple, so they would be paramagnetic at all but the lowest temperatures.", "Its gap is called direct or indirect in the zone of the magnetic cell, which is twice as large as the crystal's primitive cell and folds its bands. r²SCAN puts the filled 5f levels of neptunium too high and the empty ones too low, so the real gap may be much wider than r²SCAN's.", "Its band edges weren't searched for again with spin–orbit coupling, so its gap with that may be too wide."]}, "run_times": {"relaxation_and_ground_state": ["The learned potential PET-OMat, first guess at the structure, which DFT may not use (12 atoms): 8 s on 4 vCPUs (Intel Xeon).", "r²SCAN+rVV10 single point, 6 runs (12 atoms, spin-polarised): from 61 s (24 k-points, light settings) to 92 s (3×3×3 k-mesh) on 4 vCPUs (Intel Xeon), summing to 7.9 min.", "r²SCAN+rVV10 single point, 5 runs (24 atoms, spin-polarised, light settings): from 27 s (12 k-points) to 45 s (18 k-points) on 16 vCPUs (Intel Xeon), summing to 3.1 min.", "r²SCAN+rVV10 relaxation, 5 runs (spin-polarised): from 2.1 min (12 atoms, 5×5×5 k-mesh, 2 steps) to 8.1 min (24 atoms, 72 k-points, 2 steps) on 16 vCPUs (Intel Xeon), summing to 20 min.", "r²SCAN+rVV10 single point with band energies, 3 runs (24 atoms, spin-polarised): from 2.1 min (8 k-points, bands at 9 k-points) to 5.9 min (72 k-points, bands at 45 k-points) on 16 vCPUs (Intel Xeon), summing to 13 min.", "r²SCAN+rVV10+SOC single point with band energies (24 atoms, 8 k-points, bands at 9 k-points): 52 min on 16 vCPUs (Intel Xeon).", "Together these used 24 vCPU-hours."]}}